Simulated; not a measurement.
{"formula": "Sc4SbN3", "space_group": "P6_3/mmc", "property": "optical response and colour of a metal", "method": {"name": "r²SCAN", "program": "dft", "known_error": "In our tests on 21 metals, its reflectance near 633 nm missed the measured one by 4 percentage points in the median, but by 19 to 28 in copper, TiN and AuAl₂, and in an earlier test by 38 in VN."}, "notes": ["The spectrum is that of independent particles, without local fields or spin–orbit coupling. The free electrons' damping isn't calculated, but taken as 0.1 eV. The transitions between bands are smeared by 0.1 eV, and their lifetimes, which would smooth peaks and dips, are left out.", "A reflectance is a flat surface's at normal incidence, and the colour is that of its mirror reflection in daylight. They and ε are means over polarisations. The film is free-standing and has that mean ε, and the sunlight is AM1.5G. The sphere is far smaller than the wavelength, and a value for a range is a mean over photon energy. The dip is the lowest clear local minimum from 390 to 750 nm, and its place is only rough.", "The lowest plasmon is taken as the first energy at which ε₁ rises through zero with an ε₂ under 2, or under 5 if that zero is sharp. The strongest peak of energy loss can lie far higher. Over 8 eV ε₁ often grazes zero, so the plasmon can be many eV wide, and another zero could have counted. Its energy hasn't been tested against measurement."], "values": {"unscreened_plasma_energy_of_free_electrons_eV": 4.45, "least_unscreened_plasma_energy_over_polarisations_eV": 2.8, "polarisation_of_plasmon_and_onset": "across c", "lowest_plasmon_eV": 13.84, "interband_onset_eV": null, "reflectance_percent": {"450 nm": 21, "550 nm": 38, "633 nm": 53, "650 nm": 56}, "permittivity_at_633_nm": {"ε1": -4.4, "ε2": 5.0}, "dip_in_reflectance": {"wavelength_nm": 430, "reflectance_percent": 20}, "interband_ε2": {"0.5 eV": 36, "0.75 eV": 36, "1 eV": 36, "1.25 eV": 23, "1.5 eV": 14, "2 eV": 4.7, "3 eV": 3.6, "5 eV": 7.3}, "plasmonic_quality_−ε1/ε2_at_633_nm": 0.87, "colour_CIELAB": {"L*": 69, "a*": 6, "b*": 25, "C*": 25}, "sunlight_absorbed_by_an_opaque_piece_percent": 44, "daylight_through_a_10_nm_film_percent": 63, "width_of_hyperbolic_range_eV": 0.0, "absorption_of_a_small_sphere_in_water_um2_per_um3": {"400 to 700 nm": 28, "700 to 1350 nm": 6.7}, "mean_interband_ε2_from_800_to_2500_nm": 29}, "structure": {"cell": {"a": 3.267, "c": 24.265}, "sites": [["Sc", "4e", 0, 0, 0.1533], ["Sc", "4f", "1/3", "2/3", 0.0511], ["Sb", "2c", "1/3", "2/3", 0.25], ["N", "2a", 0, 0, 0], ["N", "4f", "1/3", "2/3", 0.6085]], "relaxed_in": "r²SCAN", "starting_structure": "a calculated one from the Open Quantum Materials Database"}, "ground_state": {"method": "r²SCAN", "program": "dft", "energy_above_hull_meV_per_atom": 121, "magnetic_order": "none"}, "notes_on_the_results": {"notes": ["The free electrons' plasma energy is 4.45 eV (5.1 across c and 2.8 along c). The plasmon is given for light polarised across c, where the crystal conducts best. That polarisation's ε₁ first rises through zero at 2.59 eV, but with an ε₂ of 4.0 that is too damped to count as a plasmon. With such a loss a zero counts only if its width is under a fifth of its energy, and this one's width is 0.95 eV. The lowest zero that is sharp, or has little loss, is the plasmon at 13.84 eV.", "Up to 8 eV, the mean ε₂ of the transitions between bands has local peaks of 38 at 0.8 eV and 8.4 at 3.9 eV. For light polarised across c, the ε₂ of the transitions between bands is already over 1 at 0.3 eV, the lowest energy that is looked at, so no onset is given. A clear window, in which it stays under 1 just above the plasmon, is looked for only where the plasmon lies under 5 eV.", "At 633 nm, by axis, ε is −6.7 + 5.4i across c and 0.31 + 4.2i along c. Depending on the polarisation, it reflects 66% across c and 27% along c, a contrast of 39 points.", "Between 0.5 and 5 eV, a small sphere of it in water absorbs with its most prominent peak at 2.27 eV, where its cross-section for each volume is 38 μm² per μm³ and ε is −2.7 + 4.8i for the polarisation that absorbs most. The sphere's plasmon needs ε₁ near −3.5 and a small ε₂.", "From 6.96 eV to 7.65 eV, ε₁ is negative for one polarisation and positive for another, and that is the widest of several such stretches. But to count as hyperbolic it has to be larger in size than ε₂ in both, and no such range is 0.05 eV wide. Within that stretch it comes nearest at 7.24 eV, where ε is 1.1 + 6.8i across c and −1.2 + 7.4i along c."]}, "run_times": {"this_property": ["r²SCAN single point with independent-particle optics (16 atoms, 338 k-points, 186 bands, k·p interpolation between the k-points): 2.9 min on 4 vCPUs (AMD EPYC)."]}}